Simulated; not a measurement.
{"formula": "KTlSe3", "space_group": "Cmc2_1", "property": "effective masses", "method": {"name": "r²SCAN+rVV10 without spin–orbit coupling or phonons, as the bare bands' conductivity masses, averaged over each edge's carriers at 300 K", "program": "The DFT code and BoltzTraP2 26.3.1", "known_error": "Without spin–orbit coupling, masses in compounds of Tl, Pb, Bi, Po or At can be far off, and in our tests on two lead chalcogenides were about four times the measured ones or more."}, "notes": ["A carrier's mass is the harmonic mean over directions.", "The distance to the next band is the least at one k-point, among the states within 0.1 eV of the edge.", "Spin–orbit coupling on its heavy atoms can change the masses markedly.", "Coordinates of k are in the reciprocal axes of the conventional cell.", "The remaining notes are on the crystal's structure and ground state.", "Without spin–orbit coupling, a narrow gap in r²SCAN+rVV10 of a compound of Sb, Te, Hg or Tl can be too wide as well as too narrow.", "With spin–orbit coupling a gap in r²SCAN+rVV10 is usually too narrow, so it needn't be nearer the real one than the gap without."], "values": {"electron_mass_mₑ": 0.29, "electron_masses_by_direction_mₑ": {"along a": 0.16, "along c": 0.37, "along b": 0.7}, "electron_density_of_states_mass_mₑ": 0.53, "effective_density_of_conduction_states_at_300_K_per_cm3": 9.6e+18, "conduction_bottom_at": "near k = (0, 0.38, 0)", "distance_to_the_next_conduction_band_eV": 0.94, "hole_mass_mₑ": 0.8, "hole_masses_by_direction_mₑ": {"along c": 0.67, "along a": 0.78, "along b": 1.0}, "hole_density_of_states_mass_mₑ": 2.7, "effective_density_of_valence_states_at_300_K_per_cm3": 1.1e+20, "valence_top_at": "near k = (0, 0.83, 0.34)", "distance_to_the_next_valence_band_eV": 0.0}, "structure": {"cell": {"a": 7.554, "b": 10.294, "c": 7.491}, "sites": [["K", "4a", 0, 0.0964, 0], ["Tl", "4a", 0, 0.4228, 0.1972], ["Se", "4a", 0, 0.217, 0.5644], ["Se", "8b", 0.2438, 0.1598, 0.3741]], "relaxed_in": "r²SCAN+rVV10", "starting_structure": "a calculated one, made by putting other elements into a structure from the Materials Project or the Crystallography Open Database and relaxing it with the learned potential PET-OMat"}, "ground_state": {"method": "r²SCAN+rVV10", "program": "dft", "energy_above_hull_meV_per_atom": 22, "magnetic_order": "none"}, "notes_on_the_results": {"notes": ["The valence band comes within 0.02 eV of its top at a point near k = (0, 1, 0.38) too."]}, "run_times": {"this_property": ["r²SCAN+rVV10 single point with band energies, 6 runs (10 atoms, 72 k-points): from 18 s (bands at 42 k-points) to 43 s (bands at 320 k-points) on 16 vCPUs (Intel Xeon), summing to 3.0 min.", "r²SCAN+rVV10 single point with band energies (10 atoms, 72 k-points, bands at 2 k-points): 7 s on 4 vCPUs (AMD EPYC).", "BoltzTraP2, band interpolation and Boltzmann transport (10 atoms, 3 bands, 738 irreducible k-points): 24 s on 4 vCPUs (AMD EPYC).", "Together these used 50 vCPU-minutes."]}}